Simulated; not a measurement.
{"material": "amorphous Sn₂₉In₂₈Ga₂₆Si₁₇ oxide", "nominal_atomic_percent": {"Ga": 9.52, "In": 10.26, "O": 63.37, "Si": 6.23, "Sn": 10.62}, "how_its_cells_were_made": "The learned potential PET-MAD-S 1.6 cooled 6 melts of about 101 atoms (starting temperature 3600 to 3900 K) at 79 to 87 K/ps, with its pressure corrected to DFT's, to 45% of their starting temperature, and then to 300 K in a few ps. VASP, in r²SCAN+rVV10 without spin, then relaxed each glass's atoms and volume at 0 K. Springs kept the hot anions from pairing. So fast a quench leaves more disorder than a real glass has, and the composition may really crystallise or unmix.", "cell": "Number 4 of 6. One cell's values scatter about the glass's.", "atoms_in_the_cell": {"Ga": 10, "In": 10, "O": 64, "Si": 6, "Sn": 11}, "structure": {"method": "A learned potential's quench, last relaxed in r²SCAN+rVV10 by our DFT code.", "cubic_cell_side_angstrom": 10.904, "positions_angstrom": {"Ga": [[3.5, 2.6, 4.74], [6.25, 1.72, 7.68], [0.05, 2.12, 5.73], [2.19, 4.63, 6.88], [2.93, 1.44, 7.53], [0.2, 2.67, 8.69], [5.3, 7.33, 0.45], [2.08, 6.74, 1.85], [5.13, 7.67, 3.75], [10.34, 3.41, 0.82]], "In": [[5.76, 10.06, 1.42], [2.3, 5.11, 10.22], [4.29, 4.65, 2.34], [8.05, 1.28, 10.54], [8.18, 10.15, 7.42], [10.79, 0.16, 0.15], [8.3, 6.15, 2.22], [5.62, 4.74, 5.66], [6.96, 4.83, 10.37], [9.28, 0.63, 3.08]], "O": [[8.91, 10.16, 0.21], [0.33, 6.75, 8.83], [10.37, 5.84, 3.38], [10.0, 3.3, 4.39], [0.9, 5.31, 5.73], [1.65, 8.33, 2.5], [9.24, 6.25, 6.77], [8.6, 8.99, 5.82], [1.89, 3.1, 8.01], [9.09, 7.44, 0.41], [5.86, 8.13, 2.16], [2.4, 5.38, 3.09], [5.33, 6.16, 9.67], [4.53, 2.02, 8.45], [10.14, 0.6, 5.06], [10.3, 10.11, 7.5], [5.31, 0.31, 3.37], [3.62, 4.05, 5.92], [1.54, 2.73, 4.73], [3.82, 7.97, 8.62], [1.82, 1.13, 0.1], [8.9, 8.61, 9.02], [6.55, 5.97, 1.06], [7.86, 4.16, 2.75], [1.04, 9.46, 10.26], [6.24, 8.79, 4.8], [6.75, 3.49, 7.29], [8.32, 7.3, 3.97], [5.32, 6.3, 6.98], [1.22, 0.96, 6.82], [6.52, 0.4, 6.35], [5.32, 3.18, 4.23], [3.86, 1.18, 5.87], [0.29, 8.37, 4.99], [4.62, 0.56, 0.13], [7.85, 1.97, 3.99], [5.53, 3.27, 1.37], [0.96, 6.15, 0.51], [7.35, 0.6, 8.73], [3.08, 5.54, 8.31], [9.2, 4.85, 0.72], [6.75, 8.72, 10.71], [3.27, 3.56, 0.09], [1.87, 10.51, 4.33], [8.14, 9.86, 3.24], [9.39, 1.9, 1.15], [1.7, 8.89, 7.29], [7.83, 4.49, 5.27], [10.06, 3.08, 7.16], [8.58, 5.11, 9.09], [4.23, 9.39, 6.55], [2.86, 10.57, 2.0], [7.0, 0.84, 1.43], [6.66, 2.85, 9.95], [3.82, 8.95, 3.95], [10.1, 1.43, 9.53], [0.24, 0.3, 2.24], [4.14, 8.86, 0.35], [3.69, 6.24, 0.97], [5.15, 5.89, 3.9], [3.37, 2.49, 2.86], [0.25, 4.02, 10.04], [0.78, 3.29, 2.05], [3.13, 10.59, 8.65]], "Si": [[7.84, 8.82, 4.42], [2.47, 9.5, 3.21], [8.35, 8.73, 10.57], [8.41, 3.53, 4.09], [4.48, 6.5, 8.31], [3.24, 9.2, 7.76]], "Sn": [[6.17, 2.04, 2.82], [5.05, 10.51, 5.2], [0.82, 4.41, 3.83], [10.1, 6.81, 5.14], [2.95, 10.32, 10.73], [4.75, 2.42, 10.48], [0.57, 10.13, 5.82], [8.55, 4.45, 7.18], [10.12, 5.97, 10.25], [0.11, 8.68, 8.64], [1.85, 1.5, 2.14]]}}, "density": {"method": "The volume that VASP's r²SCAN+rVV10 gave after the learned potential's quench.", "known_error": "It was 4% from the measured density (root mean square) in 45 oxide glasses and dense films.", "g_per_cm3": 5.56}, "thermal_conductivity": {"method": "Calculated by the harmonic theory of Allen and Feldman, in r²SCAN+rVV10 without spin, by our plane-wave PAW DFT code. That relaxed the cell's atoms again at its volume, to 0.003 eV/Å, and found its force constants by perturbation theory, at 500 eV and Γ. They were interpolated to 4×4×4 wavevectors, with the long-ranged forces of the Born charges. A mode's diffusivity sums its couplings to the others by the heat flux, and we gave that sum's delta function a Gaussian's standard deviation of 1.1 meV, which is four spacings of the lower half of the modes. The modes have Bose–Einstein statistics, and the structure is frozen at every temperature. Anharmonicity, the long free paths of sound waves, any electrons' heat and a film's interfaces are left out.", "known_error": "It usually reads low, and it failed its check on films. For about 55 bulk oxide glasses at room temperature, it gave a median 0.8 of the measured value, and 0.65 to 1.1 for eight in ten. About a quarter of those were measured as diffusivities, which we multiplied by our own heat capacities. For 19 oxide and nitride films the median was 0.8 too, but that range was 0.5 to 1.6, and it predicted the changes between one laboratory's films no better than assuming none. In–Zn and In–Ga–Zn oxides read 0.45 to 0.75, and no oxide of Hf or Zr could be checked. Other temperatures are nearly unchecked, and the cold values can be much lower still, as Si₃N₄'s was at 100 K.", "at_300_k_w_per_m_k": 0.686, "along_x_y_and_z_at_300_k_w_per_m_k": [0.687, 0.673, 0.698], "by_temperature_w_per_m_k": {"100 K": 0.399, "150 K": 0.517, "200 K": 0.595, "250 K": 0.648, "300 K": 0.686, "400 K": 0.733, "500 K": 0.759, "600 K": 0.775}}, "dielectric_response": {"method": "Perturbation theory in r²SCAN+rVV10 by our DFT code, on a shifted 2×2×2 mesh, with the ions' part from the harmonic modes at Γ. One soft mode can dominate that part in a cell.", "known_error": "These weren't themselves checked against measurements. In 356 oxide cells both constants were a median 2% above those of a method in VASP, whose static constant erred by about 25% against measured oxides. That one was 1.6 to 1.8 times too high for five of nine films with much La or Zr, and only 0.4 to 0.6 of the four highest measured constants, those of Nb₂O₅, SrTa₂O₆, LaLuO₃ and a bismuth borate.", "electronic_dielectric_constant": 3.71, "static_dielectric_constant": 13.2, "mean_born_charges_e": {"Ga": 2.99, "In": 3.3, "O": -1.97, "Si": 3.33, "Sn": 3.96}}, "run_times": ["r²SCAN+rVV10 relaxation, perturbation theory with a field and Allen–Feldman sums in our DFT code (101 atoms): 564 s on 16 vCPUs (AMD EPYC)."]}